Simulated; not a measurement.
{"formula": "Y2AgS", "space_group": "Cmcm", "property": "orbital make-up of the electronic states", "method": {"name": "r²SCAN, with Löwdin's projections of the states", "program": "our DFT code", "known_error": "In our tests on 61 crystals, our DFT code and VASP agreed within 0.05 eV on a centre and 1 point on a share nine times in ten, but another choice of orbitals often changes a share by 10 to 60% of itself, and typically moves a centre by 0.1 eV, or by 0.3 for an early metal's d and 0.7 for a metal's p."}, "notes": ["Our DFT code projects the states on free atoms' orbitals, made orthogonal by Löwdin's method, and our own script averages over energy, so counts and shares are approximate.", "A shell's centre is the mean energy of the middle 80% of its filled states, over all its element's atoms, and its marks are the means around their 10% and 90% points. Its count includes its share of the bonds, so a formally empty shell has one too.", "Energies are from the Fermi level, and states are counted down to −12 eV, or −17 for Y 4d and S 3p. A shell may have gaps between its marks, so its centre is a mean and needn't be a level. Weight in a distant band can pull a mark far out, and the centre too.", "Densities of states are of both spins, and are converged to about 5%, except beside narrow peaks and in dips. Those at the Fermi level are averaged over about 0.1 eV, so beside a steep edge they take in its tail.", "The rest of the states lies in shells that aren't named, such as most elements' outer s, or in no orbital, as between the atoms. Most metals' empty p shells aren't projected on, so their neighbours' counts and shares take in part of that weight.", "The d shell of Y is wide enough to take in part of the neighbours' states, so its weight in the filled states and at the Fermi level can be too high."], "structure": {"cell": {"a": 3.964, "b": 23.057, "c": 4.04}, "sites": [["Y", "4c", 0, 0.0751, 0.25], ["Y", "4c", 0, 0.312, 0.25], ["Ag", "4c", 0, 0.4577, 0.25], ["S", "4c", 0, 0.1938, 0.25]], "relaxed_in": "r²SCAN", "starting_structure": "a calculated one from the Alexandria database"}, "values": {"filled_shells": {"Y 4d": {"electrons_per_atom": 2.1, "centre_eV": -2.69, "lower_mark_eV": -7.7, "upper_mark_eV": -0.3}, "Ag 4d": {"electrons_per_atom": 9.7, "centre_eV": -5.52, "lower_mark_eV": -6.1, "upper_mark_eV": -4.8}, "S 3p": {"electrons_per_atom": 4.7, "centre_eV": -5.26, "lower_mark_eV": -6.3, "upper_mark_eV": -4.4}}, "states_at_the_fermi_level_per_eV_per_atom": 0.5, "mean_states_per_eV_per_atom_in_ranges_from_the_fermi_level": {"−1.5 to 0 eV": 0.47, "−0.3 to 0 eV": 0.45, "0 to 0.3 eV": 0.48, "0 to 1.5 eV": 0.68}, "shares_at_the_fermi_level_percent": {"Y 4d": 74, "S 3p": 3, "Ag 4d": 3, "the rest": 20}, "states_at_the_fermi_level_per_eV_per_atom_of_its_element": {"Y 4d": 0.74, "Ag 4d": 0.054, "S 3p": 0.059}}, "ground_state": {"method": "r²SCAN", "program": "our DFT code", "energy_above_hull_meV_per_atom": 4, "magnetic_order": "none"}, "notes_on_the_results": {"notes": ["Within 1.5 eV of the Fermi level the density of states, per eV and atom and averaged over about 0.1 eV, is highest (0.79) at +0.75 eV. Within 1.5 eV of the Fermi level it is lowest (0.13) at the lower end of that range."]}, "run_times": {"this_property": ["Our DFT code, r²SCAN single point with density of states (8 atoms, 9×9×9 k-mesh, 4,624-point k-mesh for the density of states): 38 s on 16 vCPUs (AMD EPYC)."]}}